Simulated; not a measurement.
{"formula": "CsBi2Cl7", "space_group": "Cmmm", "property": "refractive index and optical absorption", "method": {"name": "r²SCAN with spin–orbit coupling, by independent particles, with the shift that would give HSE06's gap without the coupling, and without excitons, local fields or phonons", "program": "dft", "known_error": "In our tests it missed 15 measured gaps of compounds of Tl, Pb or Bi by 0.4 eV on average, mostly too low, and eight refractive indices were 4% too high."}, "notes": ["Each transition is smeared by 0.1 eV, which limits how well an onset is placed.", "The remaining notes are on the crystal's structure and ground state.", "Without spin–orbit coupling, the gap in r²SCAN+rVV10 of a compound of Pb, Bi or Po can be far wider than the real one, as it is in PbTe and Bi₂Te₃.", "With spin–orbit coupling a gap in r²SCAN+rVV10 is usually too narrow, so it needn't be nearer the real one than the gap without."], "caution": "The crystal's structure or ground state is in some doubt; see the notes after the results.", "structure": {"cell": {"a": 8.629, "b": 13.801, "c": 5.39}, "sites": [["Cs", "2a", 0, 0, 0], ["Bi", "4j", 0, 0.2996, 0.5], ["Cl", "2c", 0.5, 0, 0.5], ["Cl", "4i", 0, 0.2826, 0], ["Cl", "8q", 0.1878, 0.137, 0.5]], "relaxed_in": "r²SCAN+rVV10", "starting_structure": "a calculated one from the Alexandria database"}, "values": {"refractive_index_at_long_wavelengths": 2.2, "electronic_permittivity": 4.83, "refractive_index_at_589_nm": 2.66, "refractive_index_at_589_nm_by_polarisation": {"along a": 2.34, "along b": 2.52, "along c": 3.06}, "birefringence_at_long_wavelengths": 0.161, "birefringence_at_589_nm": 0.722, "abbe_number": null, "onset_of_direct_absorption_at_1_per_μm_eV": 2.11, "onset_above_band_gap_eV": 0.09, "onset_of_direct_absorption_at_10_per_μm_eV": 2.31, "direct_absorption_at_589_nm_per_μm": 0, "efficiency_of_an_ideal_solar_cell_0.5_μm_thick_by_direct_absorption_percent": 19.2}, "ground_state": {"method": "r²SCAN+rVV10", "program": "dft", "energy_above_hull_meV_per_atom": 47, "magnetic_order": "none"}, "notes_on_the_results": {"notes": ["Every transition is moved up by 0.43 eV, which without the coupling would make the least direct gap 2.90 eV, as in HSE06. The coupling narrows r²SCAN's least direct gap by 0.79 eV, to 1.68 eV, which the shift makes 2.11 eV. It narrows r²SCAN's band gap by 0.57 eV, and the same change turns the 2.59 eV in HSE06 into 2.02 eV.", "The polarisations' onsets lie close together: their spread, from where one reaches 1 per μm to where all do, is 0.08 eV.", "Up to 9 eV, the mean ε₂, smoothed by 0.1 eV, has peaks of 2.8 at 2.5 eV, 3.8 at 3.8 eV and 5.2 at 4.5 eV.", "The mean index doesn't rise from 656 nm to 486, where it is 2.46 and 2.37, so it has no Abbe number.", "Sunlight (AM1.5G) offers 14.1 mA/cm² above the band gap of 2.02 eV, of which a film 500 nm thick on a mirror, with no reflection at its front, absorbs 12.2 by direct transitions. With only the radiative loss of a perfect absorber with that gap, a film's efficiency would be 19.2%.", "Without the coupling, by the same functional and shift, absorption would reach 1 per μm at 2.90 eV, which is 0.31 eV above its band gap of 2.59 eV; the spread between polarisations would be 0.64 eV; the index at 589 nm would be 2.22; the Abbe number would be 8.4; a film's efficiency would be 5.1%.", "The remaining notes are on the crystal's structure and ground state.", "The crystal lies 47 meV per atom above another structure of this formula, one built by analogy with a form of CsSm₂Cl₇, in space group Pnma."]}, "run_times": {"this_property": ["r²SCAN single point, 2 runs (10 atoms): 8 s (32 k-points) and 13 s (120 k-points) on 4 vCPUs (Intel Xeon).", "r²SCAN single point with band energies, 2 runs (10 atoms, 32 k-points): 15 s (bands at 27 k-points) and 19 s (bands at 60 k-points) on 4 vCPUs (Intel Xeon).", "HSE06 single point with band energies (10 atoms, 45 k-points, bands at 5 k-points): 21 s on 16 vCPUs (AMD EPYC).", "r²SCAN+SOC single point with band energies (10 atoms, 32 k-points, with a search for the band edges over many further k-points): 7 s on 16 vCPUs (AMD EPYC).", "r²SCAN+SOC single point with independent-particle optics (10 atoms, 90 k-points, 2,430-point k-mesh for the optics, 200 bands): 10 min on 16 vCPUs (Intel Xeon).", "r²SCAN single point with independent-particle optics (10 atoms, 90 k-points, 2,430-point k-mesh for the optics, 100 bands): 75 s on 16 vCPUs (Intel Xeon).", "r²SCAN single point with independent-particle optics (10 atoms, 48 k-points, 12-point k-mesh for the optics, 100 bands, k·p interpolation between the k-points): 45 s on 4 vCPUs (Intel Xeon).", "Together these used 3.4 vCPU-hours."]}}